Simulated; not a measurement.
{"formula": "SrO2", "space_group": "C2/c", "property": "surface energy and band edges", "of": {"face": "(1 1 1)", "termination": "O, with Sr at 0.17 Å, O at 0.36 Å and O at 0.46 Å beneath it as cut"}, "method": {"name": "r²SCAN on a slab, with HSE06 for the band edges that are marked so", "program": "dft", "known_error": "In our tests on ten faces, ionisation energies were on average 0.4 eV off in HSE06 and 0.8 in r²SCAN, and up to 1.1 and 1.7 too low (MgO), and seven faces' affinities 0.3 and 0.4 eV off on average, and up to 0.9 and 1.2; the surface energy is untested."}, "notes": ["The band edges are the crystal's own, and leave out the face's states in the gap.", "The cut breaks 17.8 Sr–O (2.55 to 2.57 Å) bonds per nm², for the two new faces together.", "The slab is bare and stoichiometric. A learned potential (PET-OMat) chose its cut and starting positions, from which r²SCAN relaxed it, with its middle held. A reconstruction may have been missed.", "The remaining notes are on the crystal's structure and ground state.", "The gap in r²SCAN is typically 20 to 30% too narrow, by our tests."], "values": {"surface_energy_J_per_m2": 0.65, "ionisation_energy_eV": 4.0, "electron_affinity_eV": 0.41, "ionisation_energy_hse06_eV": 4.84, "electron_affinity_hse06_eV": -0.26, "filled_surface_states_above_valence_top_eV": 0.28, "tensile_surface_stress_averaged_over_directions_N_per_m": 1.2, "outer_atoms_move_out_from_slab_middle_A": {"O": -0.16}}, "structure": {"cell": {"a": 7.241, "b": 3.811, "c": 7.443, "beta": 118.89}, "sites": [["Sr", "4e", 0, 0.1621, 0.25], ["O", "8f", 0.2347, 0.1639, 0.082]], "relaxed_in": "r²SCAN", "starting_structure": "a calculated one from the Open Quantum Materials Database", "slab": {"atoms": 42, "thickness_A": 18.7, "surface_cell": {"a": 4.09, "b": 8.36, "gamma": 99.7}}}, "ground_state": {"method": "r²SCAN", "program": "dft", "energy_above_hull_meV_per_atom": 6, "magnetic_order": "none"}, "notes_on_the_results": {"notes": ["The remaining notes are on the crystal's structure and ground state.", "The crystal lies 6 meV per atom above another structure of this formula, one from OQMD in space group C2/c too but with its atoms arranged differently."]}, "run_times": {"this_property": ["The learned potential PET-OMat, first guess at the structure, which DFT may not use (6 atoms): 11 s on 4 vCPUs (AMD EPYC).", "The learned potential PET-OMat, screening and relaxations of candidate slabs, 3 runs (at most 128 atoms): from 56 s (1 face) to 4.8 min (15 faces) on 16 vCPUs (AMD EPYC), summing to 7.0 min.", "r²SCAN relaxation in a fixed cell, 7 runs (cell with vacuum): from 11 s (30 atoms, 15 k-points, 3 steps) to 59 s (42 atoms, 54 k-points, 4 steps) on 16 vCPUs (AMD EPYC), summing to 2.8 min.", "r²SCAN single point, 5 runs: from 7 s (6 atoms, 144 k-points) to 32 s (30 atoms, 18 k-points, cell with vacuum) on 4 vCPUs (AMD EPYC), summing to 91 s.", "r²SCAN single point, 7 runs: from 11 s (30 atoms, 15 k-points, cell with vacuum) to 1.8 min (42 atoms, 112 k-points, cell with vacuum) on 16 vCPUs (AMD EPYC), summing to 4.0 min.", "r²SCAN single point with band energies, 2 runs (42 atoms, cell with vacuum): 36 s (18 k-points, bands at 26 k-points) and 49 s (15 k-points, bands at 35 k-points) on 16 vCPUs (AMD EPYC).", "r²SCAN single point with band energies, 2 runs (6 atoms, bands at 1 k-point): 5 s (64 k-points) and 6 s (81 k-points) on 4 vCPUs (AMD EPYC).", "HSE06 single point with band energies (6 atoms, 64 k-points, bands at 5 k-points): 9 s on 16 vCPUs (AMD EPYC).", "HSE06 single point, 3 runs (30 atoms, cell with vacuum): from 37 s (8 k-points) to 63 s (15 k-points) on 16 vCPUs (AMD EPYC), summing to 2.3 min.", "Together these used 4.8 vCPU-hours.", "These runs were for 3 cuts of its faces together."]}}